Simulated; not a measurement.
{"formula": "LiTl3Mn2Cl9", "space_group": "P-3m1", "property": "magnetic ground state among collinear orders", "method": {"name": "r²SCAN+U (U = 1.7 eV on Mn)", "program": "dft", "known_error": "On oxides and halides with a U in our tests, it told rightly whether a magnet has a net moment or is an antiferromagnet in 158 of 184, missed measured ordered moments by 0.3 μB on average, and gave an order to 10 of 11 that really have none. Its competing phases and elements may have used any of our builds. Put on one zero, their energies agreed within 0.13 meV per atom in nine of ten, but about one magnetic run in fifty ended in another state."}, "notes": ["The moments are spins alone, and a site's is that within a sphere whose radius is about 0.4 of its atom's shortest bond.", "The values with spin–orbit coupling rest on a further run, with no atom moved and the spins started along c. All the others leave it out.", "The polarisation is averaged over about 0.1 eV."], "caution": "Some of these results are doubtful; see the notes after them.", "values": {"magnetic_order": "ferromagnetic", "kind_of_order_is_decided_in_this_method": true, "net_moment_μB_per_formula_unit": 9.0, "magnetisation_T": 0.29, "site_moments_μB": {"Mn": 4.19}, "spin_polarisation_at_fermi_level_percent": 100, "whole_band_gap_of_the_insulating_spin_eV": 4.28, "with_spin_orbit": {"sizes_of_spin_moments_μB": {"Mn": 4.19}, "net_spin_moment_μB_per_formula_unit": 9.0}, "without_it_on_the_same_k_points": {"sizes_of_spin_moments_μB": {"Mn": 4.19}, "net_spin_moment_μB_per_formula_unit": 9.0}, "list_of_orders": [{"order": "parallel spins", "energy_meV_per_magnetic_atom": 0}, {"order": "spins opposed in none of the Mn–Mn pairs at 5.01 Å and all at 6.96 Å", "energy_meV_per_magnetic_atom": 5.7}, {"order": "spins opposed in 1/6 of the Mn–Mn pairs at 5.01 Å and 1/3 at 6.96 Å", "energy_meV_per_magnetic_atom": 32}, {"order": "spins opposed in 1/3 of the Mn–Mn pairs at 5.01 Å and 1/3 at 6.96 Å", "energy_meV_per_magnetic_atom": 68}, {"order": "spins opposed in all of the Mn–Mn pairs at 5.01 Å and none at 6.96 Å", "energy_meV_per_magnetic_atom": 204}]}, "structure": {"cell": {"a": 7.001, "c": 8.614}, "sites": [["Li", "1a", 0, 0, 0], ["Tl", "1b", 0, 0, 0.5], ["Tl", "2d", "1/3", "2/3", 0.1468], ["Mn", "2d", "1/3", "2/3", 0.6714], ["Cl", "3f", 0.5, 0, 0.5], ["Cl", "6i", 0.1685, 0.8315, 0.8272]], "relaxed_in": "r²SCAN+U (U = 1.7 eV on Mn)", "starting_structure": "a calculated one from the Alexandria database"}, "ground_state": {"method": "r²SCAN+U", "program": "dft", "energy_above_hull_meV_per_atom": 35}, "notes_on_the_results": {"notes": ["By their coarse meshes of k-points, the list's energies can be several meV off.", "The pairs that Cl bridges at over 140° are Mn–Cl–Mn at 5.01 Å (180°).", "This is the lowest state found from nine collinear starts. The list's distances and energies, per Mn, are from rougher runs with fewer k-points, on the structure relaxed from parallel spins. With the two compared states relaxed and with the full k-points, the best other state lies 5.2 meV per Mn higher. The list leaves out further states, from +74 up.", "The electrons with a U may settle in several states, and this is the lowest that a search found in this cell.", "The ground state's Fermi level lies about 0.3 eV below a gap of about 3.1 eV, with 1 hole between them for every 15 atoms. It is a half-metal, with its gap in the minority spin.", "The crystal comes out as a metal with its U, which suits insulators: a U favours moments, and an order of charges or orbitals that would open a gap can be missed."]}}